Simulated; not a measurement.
{"subject": "Diffusion of one Ti adatom at an A step (with a square microfacet) of Cu(111)", "series": ["Adatoms at an A step (with a square microfacet) of Cu(111), in which the adatom changes", "Ti adatoms at an A step (with a square microfacet) of metals' close-packed faces, in which the substrate's metal changes"], "substrate": "The cell has Cu₈₀ and one adatom, in 10.07 × 10.38 Å at 90°, and is 23.7 Å high. It was cut from the fcc crystal (a = 3.561 Å in r²SCAN+rVV10), with close-packed rows along x, and its lowest 40 atoms are held. The slab is the vicinal (3 2 2) face, whose straight steps have no kinks and lie only four or five rows apart. The clean slab was relaxed in each semilocal method, also from one random shake, which found nothing lower by over 0.02 eV. No other reconstruction was tried, whatever the real face does.", "method": {"r²SCAN+rVV10": "Plane-wave PAW in the DFT code, with a cutoff of 450 eV (the middle of a smooth one), 3 × 3 k-points centred on Γ, Gaussian smearing of 0.15 eV extrapolated to zero, and a dipole correction. Spin is collinear, with a free moment. Each site and saddle is converged to 0.03 eV/Å on DFT's own forces, and each saddle's DFT curvature along its path is negative or nearly zero, unless a doubt says otherwise. Forces had an SCF tolerance of 1e-6 eV an atom, which is looser than the default. Each energy had the default, and the program's search for lower electronic states.", "PBEsol": "Converged in the same way at its own lattice constant (+0.1%), with a cutoff of 420 eV. r²SCAN+rVV10's points didn't give its barriers, so it had a search of its own, from those paths.", "RPBE": "Converged in the same way at its own lattice constant (+3.2%), with a cutoff of 420 eV. Its points began at r²SCAN+rVV10's, and it had no search of its own for other sites or paths.", "search": "The learned potential PET-MAD-S v1.6.0 and then PET-OMat-S v1.0.0, corrected to this case's 57 r²SCAN+rVV10 points, proposed the structures. From 18 unlike places it found 5 sites and traced 6 paths between sites, and 1 exchange with one surface atom, of which DFT followed the lowest if it came within about 0.6 eV of the hops. Every energy here is DFT's, but which sites a saddle joins, and the stability of each point in other directions, rest on that corrected potential.", "left_out": "The energies have no zero-point or thermal part, and no spin–orbit coupling. The cell is neutral, and the surface has no defects but those named."}, "known_errors": ["Against 5 measured barriers along steps, r²SCAN+rVV10's median error is 35% (0.27 eV), and against 10 measured Ehrlich–Schwoebel barriers it is 0.15 eV (120% of their mean size), with 0.68 eV the worst. PBEsol's are 39% and 136%, and RPBE's 30% and 98%. Always guessing the median measured value would err by 18% and 0.05 eV (44%), so both miss our marks. It was noticed afterwards that one measured descent probably counts from a trap at the step's brink. Counted so, r²SCAN+rVV10's median error falls to 0.10 eV (85%), which still misses. Real steps have kinks, at which descent can be easier. On flat faces, mostly of metals, r²SCAN+rVV10's barriers have a median error of 26% against 87 measurements, which misses our mark of 20%.", "Against 26 measured adsorption energies of metal atoms, nearly all on metals, r²SCAN+rVV10's median error is 26% (0.53 eV; always guessing the measured median gives 15%), and it binds too strongly in 21. That misses our mark of 10%.", "A harder search from other starts, begun on another potential, was made for 7 random cases of this sort (1 slower one had not ended, and may do worse). It changed none of 27 barriers by over 0.03 eV, and 1 more had a value in only one of the searches. Rearranged structures are only met by chance, and it met one over 0.1 eV below the usual search's lowest in none of those cases.", "In 4 random cases at steps, one more layer with a finer k-mesh and more vacuum changed barriers by a mean of 0.02 eV (4% of their mean size) and at most 0.05 eV, and adsorption energies by a mean of 0.01 eV (1% or less of their mean size) and at most 0.01 eV. It changed one case's Ehrlich–Schwoebel barriers by more, from +0.09 to -0.06 eV by a hop, and from -0.07 to -0.16 by exchange. Wider terraces weren't tried. "], "meanings": "An adsorption energy is from the clean slab and the free atom, and is negative where the atom binds. The terrace's hop runs along the step, between the first and second rows behind the edge's own. A barrier for descending counts from the lowest site at the brink, or from the terrace's if the brink has none. An Ehrlich–Schwoebel barrier is the descent's saddle less that of the terrace's hop. In an exchange the adatom takes the place of an atom of the edge, and pushes it out to the step's foot. Exchange on the terrace and along the foot isn't covered, though on some (100) faces it is the terrace's easier move.", "doubts": ["Some of these results are doubtful; see the notes after them."], "energies_eV": {"barrier for hopping on the terrace": {"r²SCAN+rVV10": 0.045, "PBEsol": 0.006, "RPBE": 0.044}, "barrier for hopping along the step's foot": {"r²SCAN+rVV10": 0.143, "PBEsol": 0.237, "RPBE": 0.197}, "barrier for descending by a hop": {"r²SCAN+rVV10": 0.89, "PBEsol": 0.953, "RPBE": 0.815}, "Ehrlich–Schwoebel barrier, by a hop": {"r²SCAN+rVV10": 0.845, "PBEsol": 0.947, "RPBE": 0.772}, "barrier for descending by exchange": {"r²SCAN+rVV10": 0.522, "PBEsol": 0.287, "RPBE": 0.282}, "Ehrlich–Schwoebel barrier, by exchange": {"r²SCAN+rVV10": 0.476, "PBEsol": 0.28, "RPBE": 0.238}, "energy at the step's foot, from the terrace": {"r²SCAN+rVV10": -0.704, "PBEsol": -0.949, "RPBE": -0.719}, "adsorption energy at the step's foot": {"r²SCAN+rVV10": -4.152, "PBEsol": -4.87, "RPBE": -3.718}, "adsorption energy in the rearranged structure": {"r²SCAN+rVV10": -4.264}}, "agreement_between_methods": ["The barrier for hopping along the step's foot spans 0.094 eV among these 3 methods, or 49% of their mean size.", "The adsorption energy at the step's foot spans 1.152 eV among these 3 methods, or 27% of their mean size.", "Of descent by a hop and descent by exchange, descent by exchange is lower in r²SCAN+rVV10, PBEsol and RPBE.", "They agree on the sign of each energy that more than one of them gives."], "rates_per_second": {"about": "At 25, 100, 250 and 400 °C, for crossing one copy of that saddle from the site that its barrier counts from, by transition-state theory with no tunnelling or recrossing. Every method takes r²SCAN+rVV10's prefactors, which treat the adatom alone, on a held slab, as a quantum harmonic oscillator. The prefactors haven't been checked against measurements, and an error of 0.1 eV in a barrier changes a rate 49-fold at 25 °C and 5.6-fold at 400 °C.", "hopping on the terrace": {"prefactor": "1.4e12, 1.4e12, 1.4e12, 1.4e12 (from vibrations of 1.3, 3.3 and 6.3 THz at the site, and 3.0 and 6.3 THz across the saddle)", "note": "The barrier is under 3 kT from 25 °C in r²SCAN+rVV10, PBEsol and RPBE. The motion is then no longer by separate hops, and the rate is only a scale.", "r²SCAN+rVV10": "2.4e11, 3.4e11, 5.1e11, 6.4e11", "PBEsol": "1.1e12, 1.2e12, 1.2e12, 1.2e12", "RPBE": "2.5e11, 3.5e11, 5.2e11, 6.5e11", "fastest_over_slowest": "4.6, 3.4, 2.4, 2"}, "hopping along the step's foot": {"prefactor": "1.4e12, 1.4e12, 1.4e12, 1.4e12 (from vibrations of 1.4, 4.1 and 5.7 THz at the site, and 4.0 and 5.9 THz across the saddle)", "note": "The barrier is under 3 kT from 400 °C in r²SCAN+rVV10. The motion is then no longer by separate hops, and the rate is only a scale.", "r²SCAN+rVV10": "5.4e9, 1.7e10, 5.9e10, 1.2e11", "PBEsol": "1.4e8, 8.9e8, 7.4e9, 2.4e10", "RPBE": "6.6e8, 3.1e9, 1.8e10, 4.7e10", "fastest_over_slowest": "39, 19, 8, 5.1"}, "descending by a hop": {"prefactor": "1.6e12, 1.6e12, 1.6e12, 1.6e12 (from vibrations of 1.3, 3.3 and 6.3 THz at the site, and 2.9 and 5.6 THz across the saddle)", "r²SCAN+rVV10": "1.5e-3, 1.5e0, 4.3e3, 3.5e5", "PBEsol": "1.3e-4, 2.2e-1, 1.1e3, 1.2e5", "RPBE": "2.7e-2, 1.6e1, 2.3e4, 1.3e6", "fastest_over_slowest": "2.2e2, 73, 21, 11"}, "descending by exchange": {"prefactor": "1.4e12, 1.4e12, 1.4e12, 1.4e12 (assumed to be that for hopping on the terrace, so these rates may be tenfold off or more)", "r²SCAN+rVV10": "2.1e3, 1.2e5, 1.3e7, 1.7e8", "PBEsol": "2.0e7, 1.8e8, 2.4e9, 9.8e9", "RPBE": "2.4e7, 2.2e8, 2.7e9, 1.1e10", "fastest_over_slowest": "1.1e4, 1.7e3, 2.1e2, 63"}}, "sites_and_saddles_in_r²SCAN+rVV10": {"terrace site": {"nearest_neighbours_A": "2 Cu at 2.42, 1 Cu at 2.77, 1 Cu at 2.81", "distance_beyond_the_edge's_row_A": -4.31, "height_over_the_edge's_row_A": 1.99, "most_displaced_atom_of_the_slab": "Cu, by 0.12 Å", "adatom's_Bader_charge_e": 0.98, "adatom's_Hirshfeld_moment_muB": 1.88, "cell's_moment_muB": 2.14, "change_in_the_work_function_eV": -0.92, "atoms_around_the_adatom_A": "Ti 0.00 0.00 0.00; Cu 1.33 -0.44 -1.97; Cu -1.33 -0.44 -1.97; Cu 0.00 1.68 -2.20; Cu 0.00 -2.46 -1.37; Cu 2.52 1.70 -2.26; Cu -2.52 1.70 -2.26; Cu 2.52 -2.51 -1.41; Cu -2.52 -2.51 -1.41; Cu 0.00 -0.12 -4.05"}, "saddle on the terrace": {"energy_over_the_terrace_site_eV": 0.045, "nearest_neighbours_A": "1 Cu at 2.42, 1 Cu at 2.43, 1 Cu at 2.64", "distance_beyond_the_edge's_row_A": -3.06, "height_over_the_edge's_row_A": 2.0, "most_displaced_atom_of_the_slab": "Cu, by 0.12 Å", "adatom's_Bader_charge_e": 0.97, "adatom's_Hirshfeld_moment_muB": 1.88, "cell's_moment_muB": 2.12, "change_in_the_work_function_eV": -0.97, "adatom's_rough_share_of_the_motion_along_the_path": 0.88, "atoms_around_the_adatom_A": "Ti 0.00 0.00 0.00; Cu 0.40 0.85 -2.23; Cu -0.94 -1.38 -1.76; Cu 1.62 -1.28 -1.65; Cu -2.11 0.79 -2.05; Cu 0.36 -3.37 -1.32; Cu 2.88 0.81 -2.10; Cu -0.89 2.93 -2.51; Cu 0.37 -1.04 -3.87; Cu -3.42 -1.31 -1.68"}, "saddle of the descent by a hop": {"energy_over_the_terrace_site_eV": 0.89, "nearest_neighbours_A": "2 Cu at 2.42", "distance_beyond_the_edge's_row_A": 0.96, "height_over_the_edge's_row_A": 1.74, "most_displaced_atom_of_the_slab": "Cu, by 0.07 Å", "adatom's_Bader_charge_e": 0.82, "adatom's_Hirshfeld_moment_muB": 2.19, "cell's_moment_muB": 2.38, "change_in_the_work_function_eV": -1.01, "adatom's_rough_share_of_the_motion_along_the_path": 0.95, "atoms_around_the_adatom_A": "Ti 0.00 0.00 0.00; Cu -1.30 0.61 -1.94; Cu 1.31 0.60 -1.94; Cu 0.00 2.67 -2.17; Cu -1.25 -1.35 -3.44; Cu 1.26 -1.35 -3.44; Cu 0.00 0.79 -3.99"}, "saddle of the descent by exchange": {"energy_over_the_terrace_site_eV": 0.522, "nearest_neighbours_A": "1 Cu at 2.43, 1 Cu at 2.44, 1 Cu at 2.54, 1 Cu at 2.73", "distance_beyond_the_edge's_row_A": -0.65, "height_over_the_edge's_row_A": 1.51, "most_displaced_atom_of_the_slab": "Cu, by 1.19 Å, with its neighbours 1 Cu at 2.24, 1 Cu at 2.37, 1 Ti at 2.43, 1 Cu at 2.60 Å", "adatom's_Bader_charge_e": 1.02, "adatom's_Hirshfeld_moment_muB": 1.65, "cell's_moment_muB": 1.94, "change_in_the_work_function_eV": -0.74, "adatom's_rough_share_of_the_motion_along_the_path": 0.27, "atoms_around_the_adatom_A": "Ti 0.00 0.00 0.00; Cu -0.62 -2.01 -1.21; Cu 1.14 1.24 -1.77; Cu -1.42 1.22 -1.71; Cu 2.23 -0.92 -1.27; Cu -2.68 -0.83 -1.24; Cu 1.09 -0.75 -3.39; Cu -1.37 -0.74 -3.36; Cu -0.14 3.28 -2.11; Cu -0.14 1.41 -3.85; Cu 3.61 1.15 -1.68"}, "site at the step's foot": {"energy_over_the_terrace_site_eV": -0.704, "nearest_neighbours_A": "1 Cu at 2.50, 1 Cu at 2.52, 1 Cu at 2.54, 1 Cu at 2.67, 1 Cu at 2.68", "distance_beyond_the_edge's_row_A": 2.39, "height_over_the_edge's_row_A": 0.06, "most_displaced_atom_of_the_slab": "Cu, by 0.06 Å", "adatom's_Bader_charge_e": 1.1, "adatom's_Hirshfeld_moment_muB": 1.63, "cell's_moment_muB": 1.91, "change_in_the_work_function_eV": -0.49, "atoms_around_the_adatom_A": "Ti 0.00 0.00 0.00; Cu -0.03 -1.78 -1.76; Cu 1.28 0.39 -2.14; Cu -1.32 0.39 -2.13; Cu 1.22 2.31 -0.51; Cu -1.27 2.31 -0.51; Cu 2.48 -1.73 -1.67; Cu -2.53 -1.73 -1.68; Cu -0.02 2.54 -2.61"}, "saddle along the step's foot": {"energy_over_the_terrace_site_eV": -0.561, "nearest_neighbours_A": "1 Cu at 2.41, 1 Cu at 2.60, 1 Cu at 2.62, 1 Cu at 2.63", "distance_beyond_the_edge's_row_A": 2.64, "height_over_the_edge's_row_A": 0.06, "most_displaced_atom_of_the_slab": "Cu, by 0.17 Å", "adatom's_Bader_charge_e": 1.08, "adatom's_Hirshfeld_moment_muB": 1.76, "cell's_moment_muB": 2.16, "change_in_the_work_function_eV": -0.55, "adatom's_rough_share_of_the_motion_along_the_path": 0.91, "atoms_around_the_adatom_A": "Ti 0.00 0.00 0.00; Cu -0.01 0.67 -2.32; Cu -0.01 2.54 -0.58; Cu 1.25 -1.51 -1.74; Cu -1.27 -1.50 -1.74; Cu 2.49 0.61 -2.10; Cu -2.51 0.61 -2.10; Cu 2.47 2.52 -0.54; Cu -2.49 2.52 -0.54; Cu -0.01 -3.60 -1.32; Cu 1.26 2.79 -2.66; Cu -1.28 2.79 -2.66; Cu -0.01 -1.18 -3.94"}, "rearranged structure": {"energy_over_the_terrace_site_eV": -0.816, "nearest_neighbours_A": "1 Cu at 2.56, 1 Cu at 2.57, 1 Cu at 2.58, 1 Cu at 2.59, 1 Cu at 2.62, 1 Cu at 2.63, 2 Cu at 2.64", "distance_beyond_the_edge's_row_A": 0.21, "height_over_the_edge's_row_A": 0.17, "most_displaced_atom_of_the_slab": "Cu, by 2.72 Å, with its neighbours 1 Cu at 2.34, 1 Cu at 2.43, 1 Cu at 2.46, 1 Cu at 2.49, 1 Ti at 2.59 Å", "adatom's_Bader_charge_e": 1.23, "adatom's_Hirshfeld_moment_muB": 1.19, "cell's_moment_muB": 1.55, "change_in_the_work_function_eV": -0.19, "atoms_around_the_adatom_A": "Ti 0.00 0.00 0.00; Cu -0.06 -1.82 -1.81; Cu 2.56 0.21 -0.20; Cu 1.20 0.36 -2.26; Cu -1.54 -2.08 0.18; Cu -2.61 0.11 -0.16; Cu 1.22 2.26 -0.55; Cu -1.31 0.37 -2.26; Cu -1.30 2.23 -0.54; Cu 2.44 -1.76 -1.73; Cu -2.64 -1.77 -1.86; Cu -0.05 2.52 -2.69"}}, "clean_surface": {"work_function_eV": {"r²SCAN+rVV10": 4.75, "PBEsol": 4.77, "RPBE": 4.43}}, "free_atom": {"moment_muB": {"r²SCAN+rVV10": 4.0, "PBEsol": 4.0, "RPBE": 3.7}, "note": "Each is that method's lowest state, while the real atom has 2 unpaired electrons (by ASE's table)."}, "notes_on_the_results": {"doubts": ["The search met a structure in which the atom has gone beneath the surface, or displaced or reacted with its atoms, and which is 0.11 eV lower in r²SCAN+rVV10 and 0.28 eV lower in PBEsol. So any barriers are those of a metastable adatom. In r²SCAN+rVV10 that structure is the exchange's end."]}, "run_times": ["r²SCAN+rVV10 relaxation of a bulk metal in the DFT code (1 atoms): 8 s on 8 vCPUs (AMD EPYC).", "r²SCAN+rVV10 relaxation of a clean slab (80 atoms): 405 s on 16 vCPUs (AMD EPYC).", "search for sites and paths on the learned potential PET-MAD-S v1.6.0 (81 atoms): 355 s on 8 vCPUs (AMD EPYC).", "r²SCAN+rVV10 single points that steer the search in the DFT code, 8 runs (81 atoms): 220 to 1,625 s each on 16 vCPUs (AMD EPYC, AMD EPYC 9755, Intel Xeon, Intel Xeon 6975P-C).", "search for sites and paths on the learned potential PET-OMat-S v1.0.0, corrected to the DFT points so far, 10 runs (81 atoms): 162 to 487 s each on 8 vCPUs (AMD EPYC).", "r²SCAN+rVV10 points that settle a minimum, and its search for lower states, in the DFT code, 5 runs (81 atoms): 617 to 4,380 s each on 16 vCPUs (AMD EPYC, Intel Xeon).", "r²SCAN+rVV10 points that settle a saddle, and its search for lower states, in the DFT code, 7 runs (81 atoms): 810 to 5,271 s each on 16 vCPUs (AMD EPYC, AMD EPYC 9755, Intel Xeon).", "r²SCAN+rVV10 single point of a clean slab, with the search for lower states, in the DFT code (80 atoms): 380 s on 16 vCPUs (AMD EPYC).", "r²SCAN+rVV10 states of a free atom in the DFT code (1 atoms): 146 s on 8 vCPUs (AMD EPYC).", "r²SCAN+rVV10 single points for the adatom's vibrations in the DFT code, 5 runs (81 atoms): 874 to 2,681 s each on 16 vCPUs (AMD EPYC, Intel Xeon).", "PBEsol relaxation of a bulk metal in the DFT code (1 atoms): 7 s on 8 vCPUs (AMD EPYC).", "PBEsol relaxation of a clean slab, 2 runs (80 atoms): 28 to 211 s each on 16 vCPUs (AMD EPYC).", "PBEsol single point of a clean slab, with the search for lower states, in the DFT code (80 atoms): 246 s on 16 vCPUs (AMD EPYC).", "PBEsol states of a free atom in the DFT code (1 atoms): 24 s on 8 vCPUs (AMD EPYC).", "PBEsol points that settle a minimum, and its search for lower states, in the DFT code, 4 runs (81 atoms): 299 to 1,227 s each on 16 vCPUs (AMD EPYC, Intel Xeon).", "PBEsol points that settle a saddle, and its search for lower states, in the DFT code, 9 runs (81 atoms): 433 to 1,064 s each on 16 vCPUs (AMD EPYC, Intel Xeon).", "PBEsol single points that steer the search in the DFT code, 3 runs (81 atoms): 239 to 322 s each on 16 vCPUs (AMD EPYC 9755).", "RPBE relaxation of a bulk metal in the DFT code (1 atoms): 6 s on 8 vCPUs (AMD EPYC).", "RPBE relaxation of a clean slab, 2 runs (80 atoms): 34 to 251 s each on 16 vCPUs (AMD EPYC).", "RPBE single point of a clean slab, with the search for lower states, in the DFT code (80 atoms): 239 s on 16 vCPUs (AMD EPYC).", "RPBE states of a free atom in the DFT code (1 atoms): 65 s on 8 vCPUs (AMD EPYC).", "RPBE points that settle a minimum, and its search for lower states, in the DFT code, 2 runs (81 atoms): 613 to 1,729 s each on 16 vCPUs (Intel Xeon).", "RPBE points that settle a saddle, and its search for lower states, in the DFT code, 4 runs (81 atoms): 466 to 2,052 s each on 16 vCPUs (AMD EPYC, Intel Xeon)."]}